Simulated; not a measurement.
{"formula": "EuNi2P4", "space_group": "Fddd", "property": "altermagnetism and spin splitting", "method": {"name": "r²SCAN", "program": "dft", "known_error": "Its classing of a given order agreed with a second analysis for all 137 antiferromagnets in our tests, so it is as sure as the calculated order and structure."}, "notes": ["These values belong to the calculated collinear order, which may well not be the real one, and another order would have others.", "The remaining notes are on the crystal's structure and ground state.", "r²SCAN puts Eu's filled 4f levels too high, which narrows the gap of a compound of divalent Eu or closes it, and its volume can be 5% too small.", "r²SCAN can choose the wrong magnetic order in a metal."], "caution": "The crystal's structure or ground state is in some doubt; see the notes after the results.", "values": {"is_altermagnet": false, "largest_spin_moment_within_a_sphere_μB": 6.74}, "structure": {"origin_choice": 2, "cell": {"a": 5.163, "b": 9.336, "c": 18.961}, "sites": [["Eu", "8a", 0.125, 0.125, 0.125], ["Ni", "16g", 0.125, 0.125, 0.5042], ["P", "32h", 0.064, 0.317, 0.569]], "relaxed_in": "r²SCAN", "starting_structure": "a calculated one from the Open Quantum Materials Database"}, "ground_state": {"method": "r²SCAN", "program": "dft", "energy_above_hull_meV_per_atom": 0, "magnetic_order": "antiferromagnetic", "kind_of_order_is_decided_in_this_method": false}, "notes_on_the_results": {"notes": ["In the calculated order, spins are opposed in all of the Eu–Eu pairs at 5.16 Å and in half at 5.33 Å. The real crystal's pattern can be another.", "It isn't an altermagnet, since a translation takes one spin's atoms to the other's, which makes the two spins' bands the same at every k-point. None of the orders that were searched is one.", "The remaining notes are on the crystal's structure and ground state.", "The magnetic order is undecided, since the lowest states are too close to rank with confidence."]}}